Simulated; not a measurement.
{"series": "CH2NC* + O* → CHNC* + OH*, on the clean faces of conductors", "what_changes": "the face", "about": "These values are gathered from the members' own records, and the series may have further members that aren't given here. A pair of members is compared in the methods that have both. The methods disagree on it if two put it in opposite orders, each by more than any stated margin, and it's otherwise too close to tell if one is within that margin. Signs are counted likewise. A percentage is null where the mean size is within the margin. Agreement between methods doesn't show that they're right.", "quantities": [{"quantity": "the reaction's energy, in eV", "methods_and_checks": ["Plane-wave PAW DFT. rev-vdW-DF2 made the structures and vibrations, from starts that learned potentials proposed, and r²SCAN+rVV10, optB88-vdW and RPBE are single points on those structures. optB88-vdW is close kin to rev-vdW-DF2, so their agreement shows little, and RPBE has no dispersion, so it binds large fragments too weakly. A star marks what is adsorbed. Each fragment is alone in its cell on a clean face, where a film that grows is crowded and rough. Energies are electronic, with no zero-point energy unless they say so. Against 9 binding energies of H, O and small molecules on Ru, Rh and Ir, derived from measurements, the mean absolute error was 0.33 eV (29% of the mean size) in rev-vdW-DF2, 0.49 (43%) in r²SCAN+rVV10, 0.33 (29%) in optB88-vdW and 0.29 (25%) in RPBE. In rev-vdW-DF2, all of them were too strong. RPBE's error is mostly that of NH₃ and two alkanes, which it binds too weakly or not at all. In rev-vdW-DF2, 7 differences between them of over 0.2 eV (0.61 on average) were 25% off, and 100% had the right sign. So rev-vdW-DF2 missed our pass mark (0.2 eV and 25%, with differences under 50% off and 85% right in sign). Trends between faces are barely tested. No measured case had a halogen, a precursor or a large ligand, or was on Mo or a compound."], "members": [{"member": "Co(0001)", "rev-vdW-DF2": 0.31, "r²SCAN+rVV10": 0.11, "optB88-vdW": 0.4, "RPBE": 0.57}, {"member": "Mo(111)", "rev-vdW-DF2": 0.3, "r²SCAN+rVV10": 0.26, "optB88-vdW": 0.31, "RPBE": 0.0}, {"member": "Ni(111)", "rev-vdW-DF2": 0.37, "r²SCAN+rVV10": 0.05, "optB88-vdW": 0.46, "RPBE": 0.8}, {"member": "Ru(0001)", "rev-vdW-DF2": 0.61, "r²SCAN+rVV10": 0.54, "optB88-vdW": 0.7, "RPBE": 0.79}], "agreement": {"margin": 0.05, "all methods but RPBE": {"on_each_member's_sign": {"agree": 3, "disagree": 0, "too_close_to_tell": 1}, "on_each_pair's_order": {"agree": 3, "disagree": 3}}, "all methods": {"on_each_member's_sign": {"agree": 2, "disagree": 0, "too_close_to_tell": 2}, "on_each_pair's_order": {"agree": 2, "disagree": 3, "too_close_to_tell": 1}}, "r²SCAN+rVV10 against rev-vdW-DF2": {"on_each_member's_sign": {"agree": 3, "disagree": 0, "too_close_to_tell": 1}, "on_each_pair's_order": {"agree": 3, "disagree": 2, "too_close_to_tell": 1}, "mean_difference": -0.157, "mean_absolute_difference_as_percent_of_the_mean_size": 39.6, "mean_absolute_difference_in_changes_between_members_as_percent_of_their_mean_size": 98.0}, "optB88-vdW against rev-vdW-DF2": {"on_each_member's_sign": {"agree": 4, "disagree": 0}, "on_each_pair's_order": {"agree": 5, "disagree": 0, "too_close_to_tell": 1}, "mean_difference": 0.07, "mean_absolute_difference_as_percent_of_the_mean_size": 17.6, "mean_absolute_difference_in_changes_between_members_as_percent_of_their_mean_size": 24.2}, "RPBE against rev-vdW-DF2": {"on_each_member's_sign": {"agree": 3, "disagree": 0, "too_close_to_tell": 1}, "on_each_pair's_order": {"agree": 4, "disagree": 0, "too_close_to_tell": 2}, "mean_difference": 0.143, "mean_absolute_difference_as_percent_of_the_mean_size": 73.6, "mean_absolute_difference_in_changes_between_members_as_percent_of_their_mean_size": 229.3}}}, {"quantity": "the barrier, as the rise from the reactants to the highest of them, the top and the products, in eV", "methods_and_checks": ["Plane-wave PAW DFT. rev-vdW-DF2 made the structures and vibrations, from starts that learned potentials proposed, and r²SCAN+rVV10, optB88-vdW and RPBE are single points on those structures. optB88-vdW is close kin to rev-vdW-DF2, so their agreement shows little, and RPBE has no dispersion, so it binds large fragments too weakly. A star marks what is adsorbed. Each fragment is alone in its cell on a clean face, where a film that grows is crowded and rough. Energies are electronic, with no zero-point energy unless they say so. Against 15 barriers of small molecules on Ru, Rh, Ir and NiAl, derived from measurements (three are those of functionals that match molecular beams, one of them RPBE), the mean absolute error was 0.41 eV (46% of the mean size) in rev-vdW-DF2, 0.50 (55%) in r²SCAN+rVV10, 0.35 (39%) in optB88-vdW and 0.16 (18%) in RPBE. On average rev-vdW-DF2 put the 7 from the gas 0.56 eV (77%) too low, the 5 splittings on the surface 0.29 eV (31%) too low and the 3 recombinations 0.28 eV (22%) too high. In rev-vdW-DF2, 29 differences between them of over 0.2 eV (0.87 on average) were 58% off, and 86% had the right sign. So rev-vdW-DF2 missed our pass mark (0.2 eV and 25%, with differences under 50% off and 85% right in sign). RPBE met it. Trends between faces are barely tested. No measured case had a halogen, a precursor or a large ligand, or was on Mo or a silicide."], "members": [{"member": "Co(0001)", "rev-vdW-DF2": 1.28, "r²SCAN+rVV10": 1.01, "optB88-vdW": 1.39, "RPBE": 1.49}, {"member": "Mo(111)", "rev-vdW-DF2": 1.06, "r²SCAN+rVV10": 1.1, "optB88-vdW": 1.08, "RPBE": 0.88}, {"member": "Ni(111)", "rev-vdW-DF2": 1.49, "r²SCAN+rVV10": 1.25, "optB88-vdW": 1.63, "RPBE": 1.88}, {"member": "Ru(0001)", "rev-vdW-DF2": 1.63, "r²SCAN+rVV10": 1.69, "optB88-vdW": 1.74, "RPBE": 1.8}], "agreement": {"margin": 0.05, "all methods but RPBE": {"on_each_member's_sign": {"agree": 4, "disagree": 0}, "on_each_pair's_order": {"agree": 5, "disagree": 1}}, "all methods": {"on_each_member's_sign": {"agree": 4, "disagree": 0}, "on_each_pair's_order": {"agree": 4, "disagree": 2}}, "r²SCAN+rVV10 against rev-vdW-DF2": {"on_each_member's_sign": {"agree": 4, "disagree": 0}, "on_each_pair's_order": {"agree": 5, "disagree": 1}, "mean_difference": -0.102, "mean_absolute_difference_as_percent_of_the_mean_size": 11.2, "mean_absolute_difference_in_changes_between_members_as_percent_of_their_mean_size": 66.1}, "optB88-vdW against rev-vdW-DF2": {"on_each_member's_sign": {"agree": 4, "disagree": 0}, "on_each_pair's_order": {"agree": 6, "disagree": 0}, "mean_difference": 0.095, "mean_absolute_difference_as_percent_of_the_mean_size": 7.0, "mean_absolute_difference_in_changes_between_members_as_percent_of_their_mean_size": 18.7}, "RPBE against rev-vdW-DF2": {"on_each_member's_sign": {"agree": 4, "disagree": 0}, "on_each_pair's_order": {"agree": 5, "disagree": 1}, "mean_difference": 0.147, "mean_absolute_difference_as_percent_of_the_mean_size": 17.4, "mean_absolute_difference_in_changes_between_members_as_percent_of_their_mean_size": 91.1}}}]}